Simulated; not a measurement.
{"formula": "KIO4", "space_group": "I4_1/a", "property": "the electronic and static permittivities, Born charges and optical vibrations at Γ", "method": {"name": "the dielectric response, starting from the crystal as relaxed in r²SCAN", "program": "our DFT code", "run_in": "r²SCAN", "as_run": ["Our DFT code calculated the response to a field and the vibrations at Γ by perturbation theory in r²SCAN, for the relaxed crystal."], "by_quantity": ["birefringence: r²SCAN, of the electrons alone, at long wavelengths; in size", "refractive index: r²SCAN, of the electrons alone, at long wavelengths"], "in_general": "Perturbation theory gives the electronic permittivity and, except in most magnets, the Born charges. Where it can't take the ground state's functional, another stands in. Harmonic vibrations give the ions' part. Against measurements, r²SCAN's electronic permittivity was typically 5% off (HSE06's 2%), at worst 31% high or 66% low, and the top frequency 3%. Across 120 crystals, r²SCAN's static permittivity was typically 4% off below 20, and 21% above. Our DFT code gives the electrons' response and force constants. A repeat uses VASP. Our own scripts take slopes where runs give only forces or Berry phases, impose symmetry and sum rules, find the modes, and apply Gonze and Lee's formulas."}, "notes": ["Our DFT code calculated the response to a field and the vibrations at Γ by perturbation theory in r²SCAN, for the relaxed crystal."], "structure": {"origin_choice": 2, "cell": {"a": 5.745, "c": 12.479}, "sites": [["K", "4a", 0, 0.25, 0.125], ["I", "4b", 0, 0.25, 0.625], ["O", "16f", 0.1334, 0.0313, 0.7046]], "relaxed_in": "r²SCAN", "starting_structure": "a calculated one from the Materials Project"}, "values": {"electronic_permittivity": 2.64, "static_permittivity": 5.7, "refractive_index": 1.626, "birefringence": 0.032, "lowest_optical_vibration_at_Γ_in_cm⁻¹": 70, "highest_vibration_at_Γ_without_the_longitudinal_shift_in_cm⁻¹": 858, "highest_vibration_at_Γ_with_the_longitudinal_shift_in_cm⁻¹": 884}, "notes_on_the_results": {"notes": ["Electronic permittivity ε∞, with the ions held: 2.61 in the plane of a and b and 2.71 along c, with a mean of 2.64. Well below the gap and above the vibrations, the mean gives a refractive index of 1.626, and the birefringence is 0.032, with the higher index for a field along c.", "Born charges in e, as means over directions: K +1.31, I +3.42 (principal values +3.22, +3.22 and +3.83), O −1.18 (principal values −1.67, −0.98 and −0.90).", "Static permittivity, with the ions free and the cell held: 5.93 in the plane of a and b and 5.35 along c, with a mean of 5.74. Of the 3.09 that the ions add to the mean, 1.09 comes from the vibration at 100 cm⁻¹ (kinetic energy 81% O and 18% K), 0.60 from that at 139 cm⁻¹ (65% K, 25% O and 10% I) and 0.39 from that at 301 cm⁻¹ (81% O and 18% I). The polar vibrations' mean frequency, weighted by what each adds and taken over inverse squares, is 134 cm⁻¹.", "Optical vibrations at Γ, without the longitudinal shift, run from 70 to 858 cm⁻¹, and number 33. The lowest one's kinetic energy is 66% I, 22% O and 12% K, and the highest one's 84% O and 16% I. With the field that a long polar wave brings, the highest frequency in any direction is 884 cm⁻¹."]}, "run_times": {"this_calculation": ["Our DFT code, r²SCAN DFPT Γ-point phonons, permittivity and Born charges with their ground state (12 atoms, 4×4×4 k-mesh, 4×4×4 k-mesh for the field's response in a reduced basis): 1.8 min on 16 vCPUs (AMD EPYC)."]}}